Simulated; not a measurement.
{"material": "Pnma YScO₃(110) on monolayer MoS₂", "what": "A dielectric film's permittivity, and the inverse capacitance of its ideal interface, calculated in r²SCAN+rVV10", "check_against_measurements": "The interface capacitance from this method failed its check against measurements, so it is only an ideal, abrupt interface's and shouldn't be taken for a real device's. On six measured capacitors it did worse than guessing, being about 60 m²/F too low for two of amorphous Al₂O₃, for which sapphire stood in, and from 7 too low to 9 too high for the others. The permittivities were far better than guessing, but also missed the bars that were set beforehand: the static one through a few crystals with soft modes, and the electronic one narrowly.", "cell": {"method": "Both lattices are from r²SCAN+rVV10 in VASP, and the channel is strained to fit the film. This is the pair's smallest fit, whose faces needn't be those that would grow. The learned potential PET-MAD, with D3's dispersion, relaxed 32 placings and chose the endings and how the two lie, on a thicker channel that was then cut to one layer. r²SCAN+rVV10 in our DFT code then relaxed the stack to 0.01 eV/Å, within any symmetry that it nearly had, and with the channel's furthest plane of atoms held where that potential left it. The DFT runs have no spin. It wasn't searched for unstable modes, and nothing tests whether the two would react.", "film": {"bulk_lattice_lengths_A": [5.715, 7.888, 5.417], "atoms": 100, "thickness_between_outer_atoms_A": 22.9, "plane_at_the_interface_before_relaxing": "1 O and 1 Y"}, "channel": {"bulk_lattice_lengths_A": [3.175, 3.175, 12.402], "atoms": 18, "thickness_between_outer_atoms_A": 3.1, "plane_at_the_interface_before_relaxing": "6 S", "strain_in_the_plane": "+2.3% and −1.5%"}, "shortest_distance_across": "3.02 Å, from the channel's S to the film's Y"}, "warnings": ["The film meets the channel with a bare cut of its crystal, whose atoms lack neighbours. A real, passivated face may lie further off, and each Å of vacuum adds 11.3 m²/F."], "definitions": "The permittivity is along the film's normal. For a film of thickness t, 1/C per area is t/(ε ε₀) plus this one interface's inverse capacitance, and a capacitor's other interface adds its own. t counts from where the film would begin if all its atoms had the density of its middle, and each Å by which that plane is moved into the film adds 11.29/ε m²/F. A negative value only means that the film acts thinner than t. The added oxide thickness is the same quantity in Å of SiO₂. The channel's quantum capacitance is left out, and is a further term in series, which can be far larger. Here t counts from 2.37 Å above the channel's highest atom. Our DFT code's own output counts t from the input's dielectric_boundary, midway between the two sides, so it prints another value.", "with_relaxed_ions": {"method": "r²SCAN+rVV10, on 6×3 k-points with 0.026 eV of Fermi–Dirac smearing. A charged sheet over the film draws in 3×10¹² electrons per cm², and the values come from a straight line through the potential's change in the film. The ions relax in its field, at 0 K, with the film free along its normal and in shear but clamped in its plane. Constant forces cancel those that the first relaxation left.", "program": "Our DFT code (PAW, 500 eV)", "known_error": "The permittivity was a median of 4% from measurements at room temperature, on 39 crystals, but four of the five measured above 30 came out 18 to 110% too high. The inverse capacitance failed its check, and in trials on about 40 stacks a thicker film, a tighter relaxation or an electrode's finer k-mesh moved it by up to 0.8 m²/F, but for one that then fell into another structure.", "warnings": ["Some of these results are doubtful; see the notes after them."], "errors_from_the_lines_bend_and_any_leak_alone": {"permittivity": 0.4, "inverse_capacitance_m2_per_F": 0.1}, "static_permittivity": 24.2, "inverse_interface_capacitance_m2_per_F": 5.2, "added_oxide_thickness_A": 1.8, "notes_on_the_results": {"warnings": ["The gate stack's results may be inaccurate because the permittivity varies by 1.6% near the middle of the film. Use a thicker film of one material."]}}, "with_frozen_ions": {"method": "r²SCAN+rVV10, on 6×3 k-points with 0.026 eV of Fermi–Dirac smearing. A charged sheet over the film draws in 3×10¹² electrons per cm², and the values come from a straight line through the potential's change in the film. The ions are frozen.", "program": "Our DFT code (PAW, 500 eV)", "known_error": "The permittivity was 5% too high on average, against 36 measured crystals. This inverse capacitance wasn't compared with measurements. A k-mesh twice as fine moved it by up to 0.3 m²/F on ten electrodes. VASP repeated it within 0.5 on five of the six stacks that had a value in both codes.", "errors_from_the_lines_bend_and_any_leak_alone": {"permittivity": 0.01, "inverse_capacitance_m2_per_F": 0.08}, "electronic_permittivity": 4.36, "inverse_interface_capacitance_m2_per_F": 8.6, "added_oxide_thickness_A": 3.0}, "bulk_crystal": {"method": "The dielectric response of the film's bulk crystal in r²SCAN+rVV10, along the film's normal, at 0 K and in a fixed cell", "program": "our DFT code", "known_error": "Against measurements, the electronic value was 5% too high on average (41 crystals). The static one was a median of 5% off (43), but up to 60% too high where a mode is soft, and over three times too high in rutile.", "warnings": ["Some of these results are doubtful; see the notes after them."], "pressure_at_this_lattice_GPa": -0.9, "static_permittivity": 24.8, "electronic_permittivity": 4.36, "notes_on_the_results": {"warnings": ["The static dielectric tensor may be off by 0.1% because a polar mode is soft. Rerun with .accuracy('high') and without any SCF tolerance, then compare the two tensors."]}}, "structure": {"about": "As relaxed above. The first 100 atoms are the film's.", "cell_in_the_plane_A": [[5.417, 0.0], [0.0, 9.741]], "symbols": "Y O O O Sc Sc O Y O O O O Y O Sc Sc O Y O O O O Y O Sc Sc O Y O O O O Y O Sc Sc O Y O O O O Y O Sc Sc O Y O O O O Y O Sc Sc O Y O O O O Y O Sc Sc O Y O O O O Y O Sc Sc O Y O O O O Y O Sc Sc O Y O O O O Y O Sc Sc O O O Y S Mo S S Mo S S Mo S S Mo S S Mo S S Mo S", "positions_A": "5.44 3.81 34.48; 0.97 1.85 34.41; 3.37 3.59 34.32; 4.79 5.93 33.98; 2.98 5.39 33.31; 0.19 0.45 33.30; 1.20 4.24 32.72; 2.60 2.37 32.60; 2.15 7.07 32.57; 4.69 8.72 32.22; 1.76 0.31 32.16; 4.77 1.86 32.11; 5.53 6.66 32.01; 3.83 4.67 31.65; 5.51 3.62 31.00; 2.87 8.50 31.28; 1.74 2.53 30.51; 0.23 0.49 30.24; 0.79 5.39 30.20; 3.84 7.06 30.01; 1.20 8.24 29.95; 3.52 0.17 29.75; 2.90 5.05 29.61; 4.47 3.04 29.36; 2.81 1.93 28.81; 0.10 6.83 28.83; 1.16 0.81 28.24; 2.72 8.59 28.03; 2.11 3.71 27.90; 4.49 5.37 27.69; 1.80 6.56 27.65; 4.83 8.22 27.42; 5.41 3.34 27.33; 3.88 1.35 27.10; 0.13 0.25 26.51; 2.81 5.13 26.49; 1.79 8.90 25.95; 0.20 6.94 25.66; 0.82 2.04 25.61; 3.85 3.67 25.40; 1.13 4.91 25.30; 3.51 6.53 25.08; 2.94 1.64 25.08; 4.50 9.38 24.80; 2.81 8.32 24.21; 0.11 3.45 24.18; 1.13 7.25 23.62; 2.71 5.28 23.32; 2.12 0.37 23.32; 4.49 1.98 23.11; 1.78 3.25 22.98; 4.82 4.86 22.77; 5.42 -0.05 22.77; 3.83 7.71 22.47; 0.10 6.65 21.88; 2.82 1.78 21.91; 1.79 5.58 21.30; 0.22 3.59 21.01; 0.80 8.44 21.01; 3.84 0.32 20.79; 1.14 1.56 20.69; 3.52 3.19 20.48; 2.91 8.03 20.44; 4.50 6.07 20.14; 2.83 4.98 19.58; 0.10 0.10 19.61; 1.16 3.87 19.00; 2.70 1.89 18.76; 2.12 6.75 18.67; 4.50 8.41 18.45; 1.78 9.60 18.40; 4.82 1.51 18.20; 5.42 6.38 18.06; 3.87 4.41 17.86; 0.10 3.30 17.28; 2.81 8.14 17.27; 1.76 2.19 16.73; 0.19 0.18 16.49; 0.81 5.06 16.35; 3.90 6.73 16.15; 1.12 7.91 16.09; 3.49 9.58 15.90; 2.93 4.73 15.85; 4.44 2.70 15.59; 2.80 1.61 15.08; 0.16 6.47 14.82; 1.11 0.56 14.44; 2.82 8.31 14.10; 2.06 3.37 13.98; 4.47 4.92 13.93; 1.97 6.24 13.88; 4.85 7.89 13.52; 5.30 2.86 13.50; 3.91 0.98 13.37; 0.26 9.57 12.78; 2.90 4.78 12.80; 2.07 9.01 12.13; 0.66 1.63 11.78; 3.70 3.38 11.69; 2.74 1.39 11.59; 4.44 8.19 6.01; 5.32 0.08 7.55; 4.44 8.21 9.13; 4.44 1.71 6.00; 5.32 3.34 7.57; 4.44 1.70 9.10; 1.73 0.07 6.00; 2.61 1.71 7.54; 1.72 0.07 9.08; 4.44 4.96 6.02; 5.33 6.58 7.57; 4.44 4.96 9.13; 1.72 3.34 6.01; 2.62 4.95 7.57; 1.72 3.33 9.11; 1.73 6.57 6.02; 2.63 8.19 7.56; 1.73 6.58 9.13"}, "run_times": ["structure search with the learned potential PET-MAD and D3 (136 atoms): 271 s on 16 vCPUs (AMD EPYC).", "r²SCAN+rVV10 relaxation of the stack in our DFT code (118 atoms): 568 s on 16 vCPUs (AMD EPYC).", "r²SCAN+rVV10 gating of the stack with frozen ions in our DFT code (118 atoms): 579 s on 16 vCPUs (AMD EPYC).", "r²SCAN+rVV10 gating of the stack with relaxed ions in our DFT code (118 atoms): 1,523 s on 32 vCPUs (AMD EPYC).", "r²SCAN+rVV10 dielectric response of the bulk crystal in our DFT code (20 atoms): 73 s on 16 vCPUs (AMD EPYC)."]}